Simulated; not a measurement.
{"formula": "Sr2CePaN4", "space_group": "P2/m", "property": "magnetic ground state among collinear orders", "method": {"name": "r²SCAN", "program": "dft", "known_error": "On compounds of Ce, Yb and the actinides in our tests, it told rightly whether a magnet has a net moment or is an antiferromagnet in 29 of 41, and gave moments to 30 of 43 that have no magnetic order. Its competing phases and elements may have used any of our builds. Put on one zero, their energies agreed within 0.13 meV per atom in nine of ten, but about one magnetic run in fifty ended in another state."}, "notes": ["The moments are spins alone, and a site's is that within a sphere whose radius is about 0.4 of its atom's shortest bond.", "The values with spin–orbit coupling rest on a further run, with no atom moved and the spins started along c. All the others leave it out. A small change in Ce's spin doesn't show that the coupling matters little.", "The polarisation is averaged over about 0.1 eV.", "Few compounds of Pa have been made, so a missing competing phase is likelier than usual.", "r²SCAN leaves the 4f electron of trivalent Ce at the Fermi level, which can make an insulator a metal. A partly filled 4f shell has several states in r²SCAN, and a calculation can end in one that is up to 0.1 eV per atom above the lowest.", "DFT can miss strong correlation in the 5f bands of protactinium, so the real states at the Fermi level may be quite different.", "r²SCAN can give a metal moments that are too large, or that the real one lacks, and can choose the wrong order.", "The moment on Ce is the spin alone, without the orbital moment, which opposes the spin and is usually larger."], "caution": "Some of these results are doubtful; see the notes after them.", "structure": {"cell": {"a": 6.297, "b": 3.646, "c": 6.345, "beta": 109.15}, "sites": [["Sr", "1a", 0, 0, 0], ["Sr", "1e", 0.5, 0.5, 0], ["Ce", "1f", 0, 0.5, 0.5], ["Pa", "1g", 0.5, 0, 0.5], ["N", "2m", 0.259, 0, 0.7031], ["N", "2n", 0.2796, 0.5, 0.2959]], "relaxed_in": "r²SCAN", "starting_structure": "a calculated one from the Alexandria database"}, "values": {"magnetic_order": "ferromagnetic", "kind_of_order_is_decided_in_this_method": false, "net_moment_μB_per_formula_unit": 0.85, "magnetisation_T": 0.072, "site_moments_μB": {"Ce": 0.65}, "spin_polarisation_at_fermi_level_percent": 69, "with_spin_orbit": {"sizes_of_spin_moments_μB": {"Ce": 0.64}, "net_spin_moment_μB_per_formula_unit": 0.85}, "without_it_on_the_same_k_points": {"sizes_of_spin_moments_μB": {"Ce": 0.66}, "net_spin_moment_μB_per_formula_unit": 0.88}, "list_of_orders": [{"order": "parallel spins", "energy_meV_per_magnetic_atom": 0}, {"order": "spins opposed in none of the Ce–Ce pairs at 3.65 Å, none at 6.30 Å and all at 6.34 Å", "energy_meV_per_magnetic_atom": 0.1}, {"order": "spins opposed in none of the Ce–Ce pairs at 3.65 Å, all at 6.30 Å and all at 6.34 Å", "energy_meV_per_magnetic_atom": 0.2}, {"order": "spins opposed in none of the Ce–Ce pairs at 3.65 Å, all at 6.30 Å and none at 6.34 Å", "energy_meV_per_magnetic_atom": 1.0}, {"order": "spins opposed in all of the Ce–Ce pairs at 3.65 Å, none at 6.30 Å and all at 6.34 Å", "energy_meV_per_magnetic_atom": 9.5}]}, "ground_state": {"method": "r²SCAN", "program": "dft", "energy_above_hull_meV_per_atom": 20}, "notes_on_the_results": {"notes": ["By their coarse meshes of k-points, the list's energies can be several meV off.", "The magnetic order is undecided, since the lowest states are too close to rank with confidence. One of them has opposed spins and no net moment, and the values are for another.", "This is the lowest state found from 11 collinear starts. The list's distances and energies, per Ce, are from rougher runs with fewer k-points, on the structure relaxed from parallel spins. With the full k-points, and relaxed only where that promised a gain, the best other state lies 0.2 meV per Ce higher. The list leaves out further states, from +8.0 up."]}}